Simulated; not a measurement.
{"formula": "Na2SrPuBr8", "space_group": "P2/m", "property": "magnetic ground state among collinear orders", "method": {"name": "r²SCAN+U (U = 1 eV on Pu)", "program": "dft", "known_error": "Our tests don't give its error for the magnetic order of a compound of Np or Pu, and it can choose the wrong order, or give one to a crystal that really has none."}, "notes": ["The moments are spins alone, and a site's is that within a sphere whose radius is about 0.4 of its atom's shortest bond.", "A label such as Br2 counts that element's sites, in the structure's order.", "The values with spin–orbit coupling rest on a further run, with no atom moved and the spins started along c. All the others leave it out. A small change in an actinide's spin doesn't show that the coupling matters little.", "The moments on plutonium are the spins alone, without the orbital moment, which opposes the spin and is usually as large or larger. The real moments on plutonium, and their order, may be quite different, or they may vanish."], "caution": "Some of these results are doubtful; see the notes after them.", "structure": {"cell": {"a": 6.652, "b": 8.98, "c": 7.006, "beta": 91.68}, "sites": [["Na", "2i", 0, 0.2393, 0], ["Sr", "1g", 0.5, 0, 0.5], ["Pu", "1h", 0.5, 0.5, 0.5], ["Br", "2m", 0.228, 0, 0.163], ["Br", "2n", 0.2484, 0.5, 0.1789], ["Br", "4o", 0.2695, 0.2745, 0.6554]], "relaxed_in": "r²SCAN+U (U = 1 eV on Pu)", "starting_structure": "a calculated one from the Alexandria database"}, "values": {"magnetic_order": "ferromagnetic", "kind_of_order_is_decided_in_this_method": false, "net_moment_μB_per_formula_unit": 4.0, "magnetisation_T": 0.11, "site_moments_μB": {"Pu": 4.06, "Br2": -0.05, "Br3": -0.03}, "with_spin_orbit": {"sizes_of_spin_moments_μB": {"Pu": 3.85}, "net_spin_moment_μB_per_formula_unit": 3.88}, "without_it_on_the_same_k_points": {"sizes_of_spin_moments_μB": {"Pu": 4.06}, "net_spin_moment_μB_per_formula_unit": 4.0}, "list_of_orders": [{"order": "parallel spins", "energy_meV_per_magnetic_atom": 0}, {"order": "spins opposed in none of the Pu–Pu pairs at 6.65 Å, none at 7.01 Å and all at 8.98 Å", "energy_meV_per_magnetic_atom": 0.0}, {"order": "spins opposed in all of the Pu–Pu pairs at 6.65 Å, none at 7.01 Å and none at 8.98 Å", "energy_meV_per_magnetic_atom": 0.2}, {"order": "spins opposed in all of the Pu–Pu pairs at 6.65 Å, none at 7.01 Å and all at 8.98 Å", "energy_meV_per_magnetic_atom": 0.2}]}, "ground_state": {"method": "r²SCAN+U", "program": "dft", "energy_above_hull_meV_per_atom": 47}, "notes_on_the_results": {"notes": ["By their coarse meshes of k-points, the list's energies can be several meV off.", "The lowest orders that were compared lie within 1 meV per magnetic atom of each other, so in this method the crystal would order only below about 10 K, if at all, unless other pairs of spins couple more strongly.", "The magnetic order is undecided, since the lowest states are too close to rank with confidence. One of them has opposed spins and no net moment, and the values are for another.", "This is the lowest state found from eight collinear starts. The list's distances and energies, per Pu, are from rougher runs with fewer k-points, on the structure relaxed from parallel spins. With the full k-points, and relaxed only where that promised a gain, the best other state lies within 0.1 meV per Pu of it. The list leaves out further states, from +0.2 up.", "The electrons with a U may settle in several states, and this is the lowest that a search found in this cell."]}}